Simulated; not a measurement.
{"step": "N2H4* + Cl* → NH2NH* + HCl*", "covered_by": "Cl*, 6 in the cell, or 5.3 a nm²", "face": "Mo(110)", "about": "Part of a network of reactions for the thermal atomic layer deposition of Mo on itself. The slab was cut from the crystal at rev-vdW-DF2's lattice (a = 3.149 Å), and is 6.7 Å thick, with its lowest 50% of atoms held. In rev-vdW-DF2's tests of this slab with Cl, CO and an adatom, a finer k-mesh than the energies' moved an energy of adsorption by up to 0.03 eV (1.5%), a wider cell (where the site was the same) by 0.02 eV (0.8%), and more held layers by 0.02 eV (0.9%), where the percentages are of those energies' mean size. ", "method": "Plane-wave PAW DFT in our DFT code. rev-vdW-DF2 made the structures and vibrations, from starts that learned potentials proposed, and r²SCAN+rVV10, optB88-vdW and RPBE are single points on those structures. optB88-vdW is close kin to rev-vdW-DF2, so their agreement shows little. RPBE has no dispersion, so it binds large fragments too weakly, to the slab and to each other. A star marks what is adsorbed. Energies are electronic, with no zero-point energy unless they say so. PET-MAD ran with D3 dispersion. The slab is Mo64, with its lowest 32 atoms held, in a cell of 1.12 nm² by 25 Å, with a dipole correction. Its k-mesh is 2×2 shifted for structures and 3×3 for energies, which are extrapolated from a Gaussian smearing of 0.2 eV. Each energy had a search for lower electronic states. rev-vdW-DF2's also tested for a magnet, and the other methods have spin only where it found one. In a bond or a structure the slab's atoms are marked (s) and the layer's (l), and z is from the slab's highest atom under the layer alone. Atoms count as bonded within 1.22 times the sum of their covalent radii plus 0.1 Å, and hollows of different stacking aren't told apart. Wavenumbers are with the slab held still, so by the reduced mass the stretch of a bond to one of its atoms is too low, by up to about half where that atom is much the lighter. The layer is held still too, so the stretch of a heavy atom's bond to one of its light atoms can be several times too low. The layer's copies are spectators, and whatever the equation names is added to them. Every structure has that same count, which stay whole on the slab but are arranged anew, and its energy is taken against the layer alone, as its own search arranged it, which needn't be the lowest way. What is added can squeeze the spectators into the rest of a small cell, which can cost more than on a wide face at this coverage. Only a metal atom that is added, bare or in a complex, may bond to spectators, and not if one of its ligands is their like. Any other bond to one counts as another species, and so as another step. Whether such a layer would form, or last at a process's temperature, isn't tested here. Each reactant and product is at its lowest found, in a cell of its own with the whole layer.", "the_layer_alone_in_rev-vdW-DF2": {"copies_by_their_bonds": {"Cl to 3 Mo": 6}}, "search": "The learned potential PET-MAD began 18 scans and 40 guesses with the bonds half made, tried tops in 80 further arrangements of the spectators, and refined the lowest. DFT tried 2 of its lowest paths, and a lower one may exist. Moves between sites, of the spectators too, are taken to be faster than the step.", "known_errors": ["Against 15 barriers of small molecules on Ru, Rh, Ir and NiAl, derived from measurements (three are those of functionals that match molecular beams, one of them RPBE), the mean absolute error was 0.41 eV (46% of the mean size) in rev-vdW-DF2, 0.50 (55%) in r²SCAN+rVV10, 0.35 (39%) in optB88-vdW and 0.16 (18%) in RPBE. On average rev-vdW-DF2 put the 7 from the gas 0.56 eV (77%) too low, the 5 splittings on the surface 0.29 eV (31%) too low and the 3 recombinations 0.28 eV (22%) too high. In rev-vdW-DF2, 29 differences between them of over 0.2 eV (0.87 on average) were 58% off, and 86% had the right sign. So rev-vdW-DF2 missed our pass mark (0.2 eV and 25%, with differences under 50% off and 85% right in sign). RPBE met it. Trends between faces are barely tested. No measured case had a halogen, a precursor or a large ligand, or was on Mo or a silicide.", "That check is of clean faces. Among spectators only two values were checked, water's binding among O on Ru and CO's barrier to burning among O on Rh (with 0.44 of a layer, against the measured 0.5), and the mean absolute error was 0.18 eV (20% of the mean size) in rev-vdW-DF2, 0.33 (37%) in r²SCAN+rVV10, 0.18 (21%) in optB88-vdW and 0.27 (30%) in RPBE. These are too few for a pass.", "A lower arrangement may exist. A fragment that is no step's reactant has seldom had such a start.", "Of 161 random states and tops on covered faces, a search twice as long from another seed found one lower by over 0.1 eV for 29 (18%), by 1.12 eV at most, and only a higher one for 25. It found one for 1 of the 2 that had none.", "In 14 random cases with no spin in the narrower cells, VASP's r²SCAN+rVV10 gave the saddles' heights over their two ends within 0.008 eV of this program's on average (1.0% of their mean size), and 0.04 eV at worst."], "outcome": "The top is a saddle that was converged on DFT's forces, with a negative curvature along its mode. DFT relaxations from its two sides gave the structures before and after it. Those could stop at 0.05 eV/Å, so either may be a shelf and no true minimum.", "top_above_the_reactants_eV": {"covered": {"rev-vdW-DF2": 1.48, "r²SCAN+rVV10": 1.64, "optB88-vdW": 1.47, "RPBE": 1.1, "range": "0.54 eV, 38% of their mean size (0.17 eV without RPBE)"}}, "top_above_the_products_eV": {"covered": {"rev-vdW-DF2": 0.48, "r²SCAN+rVV10": 0.5, "optB88-vdW": 0.51, "RPBE": 0.26, "range": "0.25 eV, 57% of their mean size (0.03 eV without RPBE)"}}, "reaction_energy_eV": {"covered": {"rev-vdW-DF2": 0.99, "r²SCAN+rVV10": 1.14, "optB88-vdW": 0.97, "RPBE": 0.84, "range": "0.30 eV, 30% of their mean size (0.17 eV without RPBE)", "signs": "agree"}, "clean": {"rev-vdW-DF2": 1.23, "r²SCAN+rVV10": 1.34, "optB88-vdW": 1.22, "RPBE": 1.15}}, "rates": {"about": "By transition-state theory, at kT/h over the highest in free energy of the top and the two sides, with no tunnelling, diffusion or count of equivalent paths. Where two fragments meet, a constant is per site, and is to be multiplied by both coverages. The adsorbate's atoms vibrate harmonically on a rigid slab, with imaginary modes and those under 50 cm⁻¹ raised to that, which understates the entropy of what is loosely bound. They leave out the layer's own vibrations and the entropy of its arrangements.", "°C": [200, 300, 400], "forward": {"rev-vdW-DF2_zero_point_change_to_the_top_eV": -0.19, "rev-vdW-DF2_prefactor_over_the_top_at_300_°C_per_s": "5.8e+13", "log10_rate_constant_per_s": {"rev-vdW-DF2": [0.0, 2.5, 4.2], "r²SCAN+rVV10": [-1.7, 1.0, 3.0], "optB88-vdW": [0.1, 2.5, 4.2], "RPBE": [4.1, 5.8, 7.1], "range": [5.8, 4.8, 4.1], "range_without_RPBE": [1.8, 1.5, 1.2]}}, "backward": {"rev-vdW-DF2_zero_point_change_to_the_top_eV": -0.05, "rev-vdW-DF2_prefactor_over_the_top_at_300_°C_per_s": "5.5e+13", "log10_rate_constant_per_s": {"rev-vdW-DF2": [9.0, 9.9, 10.5], "r²SCAN+rVV10": [8.9, 9.8, 10.4], "optB88-vdW": [8.8, 9.7, 10.3], "RPBE": [11.4, 11.9, 12.2], "range": [2.6, 2.2, 1.9], "range_without_RPBE": [0.2, 0.2, 0.2]}}}, "in_rev-vdW-DF2": {"apart": {"N2H4*": "N to 1 Mo (×2)", "Cl*": "Cl to 3 Mo", "HCl*": "Cl to 1 Mo", "NH2NH*": "N to 2 Mo; N to 1 Mo"}, "along_the_path": {"before": {"eV_against_the_top_on_the_structures_mesh": -1.02, "parting_N1–H2_Å": 1.04, "forming_H2–Cl7_Å": 2.25, "bonded": "N to 1 Mo (×2); Cl to 1 Mo"}, "top": {"eV_against_the_top_on_the_structures_mesh": 0.0, "parting_N1–H2_Å": 1.43, "forming_H2–Cl7_Å": 1.46, "bonded": "N to 1 Mo (×2)"}, "after": {"eV_against_the_top_on_the_structures_mesh": -0.59, "parting_N1–H2_Å": 2.76, "forming_H2–Cl7_Å": 1.36, "bonded": "N to 2 Mo; N to 1 Mo"}}, "at_the_top": {"bonds_to_the_slab_Å": {"N1–Mo(s)": [2.16], "N4–Mo(s)": [2.25]}, "own_bonds_Å": {"N1–H3": 1.03, "N1–N4": 1.47, "N4–H5": 1.03, "N4–H6": 1.03, "H2–Cl7": 1.46}, "bader_charge_e": -0.55, "bader_charges_e": {"N1": -0.79, "H2": 0.39, "H3": 0.36, "N4": -0.75, "H5": 0.4, "H6": 0.39, "Cl7": -0.55}, "work_function_eV": {"the_layer_alone": 4.61, "with_it": 4.89}, "wavenumbers_cm-1": "313i 31 58 71 166 188 317 378 495 569 877 955 1045 1115 1156 1181 1344 1554 3268 3295 3353", "to_the_nearest_spectators_Å": ["H3–Cl(l) 2.85", "H6–Cl(l) 3.43", "Cl7–Cl(l) 3.48"]}}, "notes": ["The clean face's top is no saddle."], "doubts": ["Some of these results are doubtful; see the notes after them."], "notes_on_the_results": {"doubts": ["In rev-vdW-DF2 1 of 6 starts of HCl* didn't stay as they were. The lowest of those became Cl* + H*, 0.03 eV above the given state, which may be short-lived.", "In rev-vdW-DF2 4 of 5 starts of HCl* on the clean face didn't stay as they were. The lowest of those became Cl* + H*, 2.54 eV below the given state, which may be short-lived."]}, "run_times": ["a search for a fragment's layers with the learned potential PET-MAD (80 atoms): 1,005 s on 16 vCPUs (AMD EPYC).", "anneals by molecular dynamics, and relaxations with a learned potential, and not DFT (70 atoms): 75 s on one shared H100.", "relaxations with a learned potential, and not DFT (70 atoms): 1 s on one shared H100.", "rev-vdW-DF2 relaxation of a slab in our DFT code, 5 runs (70 atoms): 36 to 77 s each on 16 vCPUs (AMD EPYC).", "rev-vdW-DF2 single point on a slab in our DFT code, with a search for lower electronic states, 4 runs (70 to 77 atoms): 19 to 298 s each on 16 vCPUs (AMD EPYC).", "a search for a fragment's poses with the learned potential PET-MAD (70 atoms): 176 s on 16 vCPUs (AMD EPYC).", "a search for a step's saddles with the learned potential PET-MAD, 2 runs (71 to 77 atoms): 1,155 to 1,283 s each on 16 vCPUs (AMD EPYC, Intel Xeon).", "a search for a fragment's poses among spectators with the learned potential PET-MAD (76 atoms): 313 s on 16 vCPUs (Intel Xeon).", "rev-vdW-DF2 search for a saddle and its ends in our DFT code, with the learned potential PET-MAD choosing the steps (77 atoms): 644 s on 16 vCPUs (AMD EPYC).", "r²SCAN+rVV10 single point on a slab in our DFT code, with a search for lower electronic states, 2 runs (70 to 77 atoms): 121 to 159 s each on 16 vCPUs (AMD EPYC).", "optB88-vdW single point on a slab in our DFT code, with a search for lower electronic states, 2 runs (70 to 77 atoms): 42 to 71 s each on 16 vCPUs (AMD EPYC).", "RPBE single point on a slab in our DFT code, with a search for lower electronic states, 2 runs (70 to 77 atoms): 31 to 104 s each on 16 vCPUs (AMD EPYC, Intel Xeon).", "rev-vdW-DF2 force constants of an adsorbate by finite differences in our DFT code, 2 runs (77 atoms): 869 to 1,357 s each on 16 vCPUs (Intel Xeon)."]}